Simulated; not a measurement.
{"formula": "ZnSnO3", "space_group": "R3c", "property": "surface energy and band edges", "of": {"face": "(0 0 0 1)", "terminations": ["half a plane of Sn, with 3 O at 0.98 Å beneath it as cut", "half a plane of Sn, with Zn at 0.72 Å beneath it as cut"]}, "method": {"name": "r²SCAN on a slab, with HSE06 for the band edges that are marked so", "program": "our DFT code", "known_error": "In our tests on ten faces, ionisation energies were on average 0.4 eV off in HSE06 and 0.8 in r²SCAN, and up to 1.1 and 1.7 too low (MgO), and seven faces' affinities 0.3 and 0.4 eV off on average, and up to 0.9 and 1.2; the surface energy is untested."}, "notes": ["The band edges given are the crystal's own.", "The surface stress is rough: in our test on one face of a metal, it went from 0.8 to 1.9 N/m with the mesh and the thickness.", "The cut leaves half of one plane on each side, and a face that ends in a whole plane can have very different values.", "The cut breaks 12.5 Sn–O (2.04 to 2.10 Å) and 12.5 Zn–O (2.33 Å) bonds per nm², for the two new faces together.", "The slab's two sides differ, so its energy and stress are their means, and any pair of numbers is in the order of the terminations.", "The slab is bare and stoichiometric. A learned potential (PET-OMat) chose its cut and starting positions, from which r²SCAN relaxed it, with its middle held. A reconstruction may have been missed.", "The values leave out spin–orbit coupling.", "The remaining notes are on the crystal's structure and ground state.", "The gap of an oxide of Zn, Cd, In or tetravalent Sn in r²SCAN is often half the real one."], "caution": "Some of these results are doubtful; see the notes after them.", "values": {"mean_surface_energy_J_per_m2": 1.99, "ionisation_energy_eV": [7.76, 6.57], "electron_affinity_eV": [5.77, 4.57], "ionisation_energy_hse06_eV": [8.5, 7.41], "electron_affinity_hse06_eV": [5.36, 4.27], "work_function_eV": [7.31, 6.11], "mean_tensile_surface_stress_averaged_over_directions_N_per_m": -0.6, "outer_atoms_move_out_from_slab_middle_A": [{"Sn": -1.74}, {"Sn": 0.01}]}, "structure": {"cell": {"a": 5.27, "c": 14.021}, "sites": [["Zn", "6a", 0, 0, 0], ["Sn", "6a", 0, 0, 0.2179], ["O", "18b", 0.0358, 0.3569, 0.2876]], "relaxed_in": "r²SCAN", "starting_structure": "a calculated one from the Materials Project", "slab": {"atoms": 100, "thickness_A": 23.4, "surface_cell": {"a": 5.27, "b": 9.13, "gamma": 90.0}}}, "ground_state": {"method": "r²SCAN", "program": "our DFT code", "energy_above_hull_meV_per_atom": 32, "magnetic_order": "none"}, "notes_on_the_results": {"notes": ["Relaxing moves Sn atoms by up to 1.7 Å, so the values are of a face that has rearranged, and may no longer end as it was cut.", "The slab has no gap, because its faces have states of their own or charge passes between them. Moments or a larger reconstruction could open a gap and lower the energy.", "HSE06 was run on a mesh that is coarse for a slab with no gap, so its band edges are less sure.", "The surface stress isn't converged with thickness: a thinner slab gives -1.1 N/m.", "Another cut of this face, which the learned potential puts about as low or lower, wasn't calculated to the end or failed a check.", "The remaining notes are on the crystal's structure and ground state.", "Only estimates put some other structures of this formula higher, so one may still be lower. They rest partly on a stored DFT result in VASP's r²SCAN+rVV10, shifted by a fit to the scale of our DFT code's r²SCAN, and partly on a structure that a learned potential relaxed, and DFT didn't."]}, "run_times": {"this_property": ["The learned potential PET-OMat, first guess at the structure, which DFT may not use (10 atoms): 9 s on 4 vCPUs (AMD EPYC).", "The learned potential PET-OMat, screening and relaxations of candidate slabs, 4 runs (at most 128 atoms): from 68 s (1 face) to 5.6 min (13 faces) on 16 vCPUs, summing to 10 min.", "Our DFT code, r²SCAN relaxation in a fixed cell (40 atoms, 9 k-points, cell with vacuum, 6 steps): 3.6 min on 4 vCPUs (AMD EPYC 9R45).", "Our DFT code, r²SCAN relaxation in a fixed cell, 4 runs (cell with vacuum): from 4.2 min (60 atoms, 9 k-points, 7 steps) to 96 min (100 atoms, 28 k-points, 10 steps) on 16 vCPUs, summing to 1.9 h.", "Our DFT code, r²SCAN single point (40 atoms, 12 k-points, cell with vacuum): 4 s on one H100 GPU.", "Our DFT code, r²SCAN single point, 7 runs: from 6 s (10 atoms, 112 k-points) to 2.0 min (10 atoms, 1,870 k-points) on 4 vCPUs, summing to 4.1 min.", "Our DFT code, r²SCAN single point, 15 runs: from 16 s (50 atoms, 16 k-points, cell with vacuum) to 50 min (100 atoms, 66 k-points, cell with vacuum) on 16 vCPUs, summing to 1.9 h.", "Our DFT code, r²SCAN single point with band energies (60 atoms, 12 k-points, bands at 29 k-points, cell with vacuum): 3.0 min on 16 vCPUs (AMD EPYC).", "Our DFT code, r²SCAN single point with band energies, 2 runs (10 atoms, bands at 1 k-point): 3 s (4×4×4 k-mesh) and 7 s (108 k-points) on 4 vCPUs.", "Our DFT code, HSE06 single point, 3 runs: from 18 s (10 atoms, 108 k-points) to 2.0 h (60 atoms, 12 k-points, cell with vacuum) on 16 vCPUs, summing to 2.1 h.", "Together these used 98 vCPU-hours and 4 s of an H100.", "These runs were for 5 cuts of its faces together."]}}